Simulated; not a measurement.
{"formula": "Ba2TcF8", "space_group": "C2/m", "property": "refractive index and optical absorption", "method": {"name": "r²SCAN by independent particles, moved to HSE06's gap, without excitons, local fields, phonons or spin–orbit coupling", "program": "dft", "known_error": "We have no test on magnets, and in our tests on 54 other crystals with direct gaps over 1.2 eV, it missed the refractive index measured below the gap by 3% on average."}, "notes": ["In a magnet one shift for all transitions is crude, and those within an ion's own shell, which colour many such crystals, are missing.", "The onsets share the error of HSE06's gap. In our one test on a magnet of a 4d or 5d metal HSE06's gap was about 2 eV wider than the measured one, and in 44 magnetic insulators of 3d metals it missed by 0.7 eV on average.", "Coordinates of k are in the reciprocal axes of the conventional cell.", "The remaining notes are on the crystal's structure and ground state.", "r²SCAN can choose the wrong magnetic order, or give one to a crystal that really has none."], "caution": "The crystal's structure or ground state is in some doubt; see the notes after the results.", "structure": {"cell": {"a": 10.686, "b": 8.011, "c": 4.938, "beta": 109.44}, "sites": [["Ba", "4i", 0.3354, 0, 0.6398], ["Tc", "2a", 0, 0, 0], ["F", "4i", 0.1118, 0, 0.7657], ["F", "4i", 0.4108, 0, 0.1925], ["F", "8j", 0.1179, 0.1689, 0.2412]], "relaxed_in": "r²SCAN", "starting_structure": "a calculated one from the Alexandria database"}, "values": {"refractive_index_at_long_wavelengths": 1.52, "electronic_permittivity": 2.31, "refractive_index_at_589_nm": 1.53, "refractive_index_at_589_nm_by_polarisation": {"along b": 1.51, "at 30° from c": 1.53, "at 10° from a": 1.55}, "birefringence_at_long_wavelengths": 0.041, "birefringence_at_589_nm": 0.043, "abbe_number": 65, "onset_of_direct_absorption_at_1_per_μm_eV": 6.29, "onset_above_band_gap_eV": 1.99, "onset_of_direct_absorption_at_10_per_μm_eV": 7.31, "direct_absorption_at_589_nm_per_μm": 0, "efficiency_of_an_ideal_solar_cell_0.5_μm_thick_by_direct_absorption_percent": 0.0}, "ground_state": {"method": "r²SCAN", "program": "dft", "energy_above_hull_meV_per_atom": 44, "magnetic_order": "ferromagnetic", "kind_of_order_is_decided_in_this_method": false}, "notes_on_the_results": {"notes": ["Every transition is moved up by 1.63 eV, which makes the least direct gap 5.44 eV, as in HSE06. The band gap in HSE06 is 4.30 eV, and without a phonon or the flip of a spin nothing is absorbed between the two.", "The transition across r²SCAN's least direct gap, at the zone-boundary point k = (0.5, 0.5, 0), is forbidden or nearly so: its Kane energy 2|p|²/m is under 0.01 eV. The first transition at that point whose mean Kane energy is 1 eV or more lies 2.37 eV higher.", "Direct absorption that is under 1 per μm, but can still matter in a thick piece, begins at the least direct gap of 5.44 eV.", "Some polarisation reaches 1 per μm at 6.13 eV, and at 6.40 eV all of them do, a spread of 0.27 eV. The first polarisation lies at 46° from a and the last at 14° from c, 77° apart.", "Up to 12 eV, the mean ε₂, smoothed by 0.1 eV, has peaks of 2.5 at 8.1 eV, 2.6 at 10.1 eV, 2.5 at 11.0 eV and 1.9 at 11.5 eV.", "The remaining notes are on the crystal's structure and ground state.", "The magnetic order is undecided, since the lowest states are too close to rank with confidence.", "Without a U, the gap in r²SCAN of a compound with moments on an open d shell can be several times too narrow."]}, "run_times": {"this_property": ["HSE06 single point with band energies (11 atoms, 36 k-points, bands at 4 k-points, spin-polarised): 15 s on 16 vCPUs (AMD EPYC).", "r²SCAN single point with independent-particle optics (11 atoms, 256 k-points, 102 bands, k·p interpolation between the k-points, spin-polarised): 30 s on 16 vCPUs (AMD EPYC).", "r²SCAN single point with independent-particle optics (11 atoms, 256 k-points, 1 k-point for the optics, 37 empty bands, spin-polarised): 24 s on 16 vCPUs (AMD EPYC).", "Together these used 18 vCPU-minutes."]}}